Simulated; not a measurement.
{"formula": "CsRbSiTe2S", "space_group": "C2/m", "property": "spin–orbit splittings at the band edges", "method": {"name": "r²SCAN with spin–orbit coupling", "program": "dft", "known_error": "In our tests on 11 semiconductors with no atom heavier than tellurium, r²SCAN's split-off energies were typically 5% under the measured ones (in Carrier and Wei, arXiv:cond-mat/0403409), while its gaps are usually too narrow, and its spin splittings have had only one test against measurement (Sakano et al., arXiv:1205.3005)."}, "notes": ["The bands, and so the gap, were made self-consistent with spin–orbit coupling, with no atom moved.", "The crystal has an inversion, which with time reversal keeps every level twofold, so no band's spins are split.", "Coordinates of k are in the reciprocal axes of the conventional cell.", "The remaining notes are on the crystal's structure and ground state.", "The gap in r²SCAN+rVV10 is typically 20 to 30% too narrow, by our tests.", "With spin–orbit coupling a gap in r²SCAN+rVV10 is usually too narrow, so it needn't be nearer the real one than the gap without."], "structure": {"cell": {"a": 14.747, "b": 7.481, "c": 10.473, "beta": 125.71}, "sites": [["Cs", "4i", 0.0811, 0, 0.3401], ["Rb", "4i", 0.2916, 0, 0.1807], ["Si", "4i", 0.3977, 0, 0.835], ["Te", "4i", 0.2102, 0, 0.7771], ["Te", "4i", 0.4042, 0, 0.6058], ["S", "4g", 0, 0.2831, 0]], "relaxed_in": "r²SCAN+rVV10", "starting_structure": "a calculated one from the Open Quantum Materials Database"}, "values": {"r²SCAN_gap_without_the_coupling_eV": 2.3, "r²SCAN_gap_with_the_coupling_eV": 2.19, "valence_top_at": "zone-boundary point k = (1, 0, −0.5)", "conduction_bottom_at": "zone-boundary point k = (1, 0, −0.5)", "valence_spin_splitting_meV": 0, "valence_spin_splitting_coefficient_α_eV_Å": 0, "conduction_spin_splitting_meV": 0, "conduction_spin_splitting_coefficient_α_eV_Å": 0}, "ground_state": {"method": "r²SCAN+rVV10", "program": "dft", "energy_above_hull_meV_per_atom": 11, "magnetic_order": "none"}, "notes_on_the_results": {"notes": ["Without the coupling, neither edge is a threefold level that lies clear of the other bands, so no split-off energy is given."]}, "run_times": {"this_property": ["r²SCAN single point, 2 runs (12 atoms): 11 s (24 k-points) and 27 s (96 k-points) on 4 vCPUs (Intel Xeon).", "r²SCAN single point with band energies (12 atoms, 24 k-points, bands at 65 k-points): 16 s on 16 vCPUs (Intel Xeon).", "r²SCAN single point with band energies (12 atoms, 24 k-points, bands at 18 k-points): 16 s on 4 vCPUs (AMD EPYC).", "r²SCAN+SOC single point with band energies (12 atoms, 24 k-points, with a search for the band edges over many further k-points): 15 s on 16 vCPUs (AMD EPYC).", "Together these used 12 vCPU-minutes."]}}